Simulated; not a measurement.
{"formula": "SrPd2Bi2", "space_group": "P4/nmm", "property": "surface energy and work function", "of": {"face": "(0 0 1)", "terminations": ["half a plane of Sr, with Bi at 1.23 Å beneath it as cut", "half a plane of Sr, with Pd at 1.45 Å beneath it as cut"]}, "method": {"name": "r²SCAN+rVV10 on a slab", "program": "dft", "known_error": "In our r²SCAN tests, work functions were 0.2 eV too low on average and up to 0.7 (37 faces of 16 crystals), and five elements' mean surface energies within 21% of measurement; compounds' are untested."}, "notes": ["The surface stress is rough: in our test on one face of a metal, it went from 0.8 to 1.9 N/m with the mesh and the thickness.", "The cut leaves half of one plane on each side, and a face that ends in a whole plane can have very different values.", "The cut breaks 17.2 Sr–Bi (3.62 to 3.73 Å), 17.2 Sr–Pd (3.52 to 3.70 Å) and 4.3 Pd–Bi (2.68 Å) bonds per nm², for the two new faces together.", "The slab's two sides differ, so its energy and stress are their means, and any pair of numbers is in the order of the terminations.", "The slab is bare and stoichiometric. A learned potential (PET-OMat) chose its cut and starting positions, from which r²SCAN+rVV10 relaxed it, with its middle held. A reconstruction may have been missed, and no other thickness was tried.", "The values leave out spin–orbit coupling.", "The remaining notes are on the crystal's structure and ground state.", "A real form can lie above another if it is made at high pressure or temperature. DFT can also misrank two forms, as r²SCAN puts rutile above anatase, and hcp Co above bcc."], "caution": "The crystal's structure or ground state is in some doubt; see the notes after the results.", "values": {"mean_surface_energy_J_per_m2": 1.04, "work_function_eV": [2.62, 2.71], "mean_tensile_surface_stress_averaged_over_directions_N_per_m": 0.0, "outer_atoms_move_out_from_slab_middle_A": [{"Sr": -0.44}, {"Sr": -0.54}]}, "structure": {"origin_choice": 2, "cell": {"a": 4.817, "c": 10.844}, "sites": [["Sr", "2c", 0.25, 0.25, 0.2371], ["Pd", "2a", 0.75, 0.25, 0], ["Pd", "2c", 0.25, 0.25, 0.6288], ["Bi", "2b", 0.75, 0.25, 0.5], ["Bi", "2c", 0.25, 0.25, 0.8762]], "relaxed_in": "r²SCAN+rVV10", "starting_structure": "a calculated one from the Materials Project", "slab": {"atoms": 20, "thickness_A": 10.8, "surface_cell": {"a": 4.82, "b": 9.63, "gamma": 90.0}}}, "ground_state": {"method": "r²SCAN+rVV10", "program": "dft", "energy_above_hull_meV_per_atom": 6, "magnetic_order": "none"}, "notes_on_the_results": {"notes": ["Another cut of this face gives 0.94 J/m², as the mean of its two sides.", "The remaining notes are on the crystal's structure and ground state.", "The crystal lies 6 meV per atom above another structure of this formula, one from the Materials Project in space group P2_1/m."]}, "run_times": {"this_property": ["The learned potential PET-OMat, first guess at the structure, which DFT may not use (10 atoms): 9 s on 4 vCPUs (AMD EPYC).", "The learned potential PET-OMat, screening and relaxations of candidate slabs, 4 runs (at most 112 atoms): from 34 s (1 face) to 5.2 min (13 faces) on 16 vCPUs (AMD EPYC), summing to 8.0 min.", "r²SCAN+rVV10 relaxation in a fixed cell, 5 runs (cell with vacuum): from 14 s (10 atoms, 64 k-points, 4 steps) to 79 s (30 atoms, 32 k-points, 6 steps) on 16 vCPUs (AMD EPYC), summing to 4.5 min.", "r²SCAN+rVV10 single point, 8 runs: from 15 s (10 atoms, 864 k-points) to 93 s (30 atoms, 60 k-points, cell with vacuum) on 16 vCPUs (AMD EPYC), summing to 6.2 min.", "r²SCAN+rVV10 single point (10 atoms, 144 k-points, cell with vacuum): 36 s on 4 vCPUs (AMD EPYC).", "Together these used 5.0 vCPU-hours.", "These runs were for 5 cuts of its faces together."]}}